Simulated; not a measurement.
{"formula": "CaMgTi2O6", "space_group": "R3", "property": "orbital make-up of the electronic states", "method": {"name": "r²SCAN, with Löwdin's projections of the states", "program": "our DFT code", "known_error": "In our tests on 61 crystals, our DFT code and VASP agreed within 0.05 eV on a centre and 1 point on a share nine times in ten, but another choice of orbitals often changes a share by 10 to 60% of itself, and typically moves a centre by 0.1 eV, or by 0.3 for an early metal's d and 0.7 for a metal's p."}, "notes": ["Our DFT code projects the states on free atoms' orbitals, made orthogonal by Löwdin's method, and our own script averages over energy, so counts and shares are approximate.", "A shell's centre is the mean energy of the middle 80% of its filled states, over all its element's atoms, and its marks are the means around their 10% and 90% points. Its count includes its share of the bonds, so a formally empty shell has one too.", "What a shell has below the lowest energy that is counted, as in the 2s bands of N, O and F, is left out, so its count can be short.", "Energies are from the valence-band top, and states are counted down to −12 eV. A shell may have gaps between its marks, so its centre is a mean and needn't be a level. Weight in a distant band can pull a mark far out, and the centre too.", "The shares of the highest filled and the lowest empty state are means over any states that are degenerate with them. Those within 0.3 eV can differ, since a flatter band nearby can outweigh that state.", "The rest of the states lies in shells that aren't named, such as most elements' outer s, or in no orbital, as between the atoms. Most metals' empty p shells aren't projected on, so their neighbours' counts and shares take in part of that weight.", "The empty d shell of Ca is projected on for the shares, and not for the counts.", "The d shell of Ca is wide enough to take in part of the neighbours' states, so its weight in the filled states can be too high.", "The remaining notes are on the crystal's structure and ground state.", "In a wide-gap oxide of Ti, V, Nb, Ta, Mo or W, the gap in r²SCAN is typically 0 to 15% below the measured edge of absorption, by our tests."], "structure": {"cell": {"a": 5.182, "c": 14.279}, "sites": [["Ca", "3a", 0, 0, 0], ["Mg", "3a", 0, 0, 0.2767], ["Ti", "3a", 0, 0, 0.487], ["Ti", "3a", 0, 0, 0.7812], ["O", "9b", 0.0156, 0.4181, 0.0527], ["O", "9b", 0.0248, 0.6805, 0.5417]], "relaxed_in": "r²SCAN", "starting_structure": "a calculated one, made by putting other elements into a structure from the Materials Project or the Crystallography Open Database and relaxing it with the learned potential PET-OMat"}, "values": {"filled_shells": {"Ti 3d": {"electrons_per_atom": 2.0, "centre_eV": -2.63, "lower_mark_eV": -3.8, "upper_mark_eV": -1.0}, "O 2p": {"electrons_per_atom": 5.1, "centre_eV": -1.81, "lower_mark_eV": -3.6, "upper_mark_eV": -0.3}}, "shares_within_0.3_eV_of_the_valence_band_top_percent": {"O 2p": 95, "Ti 3d": 2, "Ca 3d": 1, "the rest": 2}, "shares_within_0.3_eV_of_the_conduction_band_bottom_percent": {"Ti 3d": 83, "O 2p": 12, "Ca 3d": 2, "the rest": 3}, "shares_of_the_highest_filled_state_percent": {"O 2p": 96, "Ti 3d": 1, "Ca 3d": 1, "the rest": 2}, "shares_of_the_lowest_empty_state_percent": {"Ti 3d": 86, "O 2p": 10, "Ca 3d": 2, "the rest": 3}}, "ground_state": {"method": "r²SCAN", "program": "our DFT code", "energy_above_hull_meV_per_atom": 33, "magnetic_order": "none"}, "run_times": {"this_property": ["Our DFT code, r²SCAN single point with density of states, 2 runs (10 atoms, 6×6×6 k-mesh, 13×13×13 k-mesh for the density of states): 24 to 25 s each on 16 vCPUs (AMD EPYC).", "Of these, the runs added for the analysis of the shells (methods run: r²SCAN) used 6.7 vCPU-minutes.", "Of these, the runs added for the analysis of the band edges (methods run: r²SCAN) used 6.4 vCPU-minutes.", "A calculation may also rest on runs that weren't added for it."]}}